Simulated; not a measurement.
{"formula": "La2GeI2", "space_group": "R-3m", "property": "infrared spectrum", "method": {"name": "r²SCAN+rVV10, from the harmonic vibrations at Γ and the Born charges, with the response to a field in r²SCAN", "program": "dft", "known_error": "In our tests of r²SCAN on 200 measured infrared and Raman lines of 41 crystals, half of the frequencies were within 1.6% and nine in ten within 7%, soft ones worst, but no intensity was compared with a measurement."}, "notes": ["By symmetry, the optical modes are 2A1g + 2Eg, seen in Raman spectra alone; and 2A2u + 2Eu, seen in infrared spectra alone.", "Only a few kinds of bond are examined in naming a mode's motion, so it may also stretch others.", "The lines are at their harmonic, transverse frequencies. Stability away from Γ wasn't calculated. Intensities are areas, averaged over directions and for a mole of the formula as it's written. A relative one has the largest as 100, and is null where symmetry forbids the line. Brackets give the direction of the field that is absorbed. Only the main shares of the kinetic energy are given.", "The values leave out spin–orbit coupling."], "caution": "The crystal's structure or ground state is in some doubt; see the notes after the results.", "values": {"infrared_active_lines": 4, "strongest_line_cm-1": 120, "its_intensity_km_per_mol": 1613, "total_intensity_km_per_mol": 2053, "highest_polar_longitudinal_frequency_cm-1": 194, "lines": [{"frequency_cm-1": 54, "symmetry": "Eg", "relative_intensity": null, "raman_active": true, "kinetic_energy": "I 81%, La 19%"}, {"frequency_cm-1": 78, "symmetry": "Eu (⊥ c)", "relative_intensity": 20, "raman_active": false, "kinetic_energy": "I 57%, La 39%"}, {"frequency_cm-1": 79, "symmetry": "A1g", "relative_intensity": null, "raman_active": true, "kinetic_energy": "I 83%, La 17%"}, {"frequency_cm-1": 98, "symmetry": "Eg", "relative_intensity": null, "raman_active": true, "kinetic_energy": "La 81%, I 19%"}, {"frequency_cm-1": 112, "symmetry": "A2u (∥ c)", "relative_intensity": 1, "raman_active": false, "kinetic_energy": "I 58%, La 29%"}, {"frequency_cm-1": 120, "symmetry": "Eu (⊥ c)", "relative_intensity": 100, "raman_active": false, "kinetic_energy": "Ge 84%", "motion": "stretches La–Ge"}, {"frequency_cm-1": 161, "symmetry": "A1g", "relative_intensity": null, "raman_active": true, "kinetic_energy": "La 83%, I 17%"}, {"frequency_cm-1": 181, "symmetry": "A2u (∥ c)", "relative_intensity": 6, "raman_active": false, "kinetic_energy": "Ge 75%, La 25%", "motion": "stretches La–Ge"}]}, "structure": {"cell": {"a": 4.47, "c": 32.493}, "sites": [["La", "6c", 0, 0, 0.3851], ["Ge", "3a", 0, 0, 0], ["I", "6c", 0, 0, 0.2183]], "relaxed_in": "r²SCAN+rVV10", "starting_structure": "a measured one from the Crystallography Open Database"}, "ground_state": {"method": "r²SCAN+rVV10", "program": "dft", "energy_above_hull_meV_per_atom": 0, "magnetic_order": "none"}, "notes_on_the_results": {"notes": ["The Born charges, as means over directions and each element's atoms, are 4.02 for La, −4.93 for Ge and −1.55 for I. A line's dipole needn't follow from the mean Born charges, since their principal values run from 2.01 to 5.02 for La, from −6.48 to −1.84 for Ge and from −1.79 to −1.09 for I.", "The remaining notes are on the crystal's structure and ground state.", "At its size, the gap in r²SCAN+rVV10 is typically 20 to 40% too narrow, by our tests, and can be under half the real one."]}, "run_times": {"this_property": ["r²SCAN+rVV10 finite-difference Γ-point phonons with their ground state (5 atoms, 338 k-points): 28 s on 16 vCPUs (AMD EPYC).", "r²SCAN DFPT permittivity and Born charges with their ground state (5 atoms, 338 k-points, further k-points of its own for the field's response): 34 s on 16 vCPUs (AMD EPYC).", "Together these used 17 vCPU-minutes."]}}